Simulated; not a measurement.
{"material": "amorphous SiO₂/largely crystalline HfO₂ with an oxide layer of Ge, at 3.6×10¹⁴ cations/cm²", "family": "thinner and thicker dipole layers between amorphous silica and largely crystalline hafnia", "design": {"dopant": "Ge", "codopant": null, "share": 50, "cations": 4}, "added_cations_1e14_per_cm2": {"Ge": 3.63}, "method": "Learned potentials made this structure. NEP89 quenched the two films, and PET-MAD relaxed them, and then, with every mass set to 25 u, melted the middle of the stack at 5000 K, held it at 3200 K for 4.5 ps, cooled it to 1400 K in 9 ps and then to 100 K, and relaxed it. r²SCAN at 500 eV (PAW, Γ point, dipole correction) then relaxed it for up to 12 steps, towards 0.12 eV/Å. Atoms tagged 0 stayed where the potentials put them, and those tagged 2 moved as one body. The undoped stacks' and crystalline oxides' values were calculated beforehand in the DFT code, with the same PAW files. A threshold shift is the vacuum step of a blank, which is the same stack with a layer of HfO₂, less this stack's. The blank's layer has as many cations as this one. What HSE06 adds to the blank is taken from a blank with eight. No cell was tested for whether bonds still join the silica to the hafnia.", "check_against_measurements": "At this dose the method failed its check. With La, Al and Y, mean shifts from the blank were 0.165 V off, where predicting no shift gives 0.166, though the three came out in the measured order. From the stack with no layer, which wasn't the check's zero, they were 0.05 V off. The measured values were interpolated or scaled from other doses, and the other elements and quantities are unchecked at this one. No measured shift was compared for Ge.", "limits": "There is no silicon channel, gate metal or fixed charge, and the layer was put at the interface by hand. The potentials have no explicit long-range electrostatics. PET-MAD's energies favour large dipoles more than r²SCAN's do, so it probably exaggerates differences between layers. The slab's free faces can set its gap. The melt's height is fixed by an assumed volume for each oxide, which the added thickness mostly repeats.", "note": "This is one small glass. Its step scatters from glass to glass by 0.6 to 1.2 V, depending on the layer, so only the mean of many is a prediction. A state's shares are as the DFT code divides it among the atoms, and another division would give other shares.", "zero_of_the_shifts": "The blank only adds HfO₂ to HfO₂, which should shift nothing, yet its vacuum step lies 0.21 ± 0.05 V from that of the stack with no layer, for an unknown cause. So the zero of these shifts is unsure by about that much, and those from the blank were mostly more negative than the measured ones.", "threshold_shift_of_all_cells_V": {"mean": 0.013, "standard_error": 0.075, "cells": 125, "mean_from_the_stack_with_no_layer": 0.232}, "r2SCAN": {"vacuum_step_hafnia_less_silica_eV": -1.473, "slab_gap_eV": 3.729, "highest_filled_state_shares": {"Si": 0.0, "O": 0.95, "Hf": 0.05, "Ge": 0.0}, "lowest_empty_state_shares": {"Si": 0.01, "O": 0.37, "Hf": 0.62, "Ge": 0.0}, "threshold_shift_V": 0.292, "largest_force_left_eV_per_angstrom": 0.108, "dopants": {"Ge": {"effective_coordination_number": 3.94, "oxygen_bond_angstrom": 1.753, "share_of_its_oxygens_on_Si": 0.33, "share_of_its_oxygens_on_Hf": 0.67}}, "Si_O_Si_bridges": 41, "oxygens_on_one_Si": 14, "O_O_bonds": 0}, "structure_from_the_learned_potentials": {"cell_angstrom": [10.5, 10.5, 28.0], "elements": "Si Si O O O Si O Si Si O O Si O O Si O O O O O O Si O O Si Si Si Si O O O Si O O O O Si O Si O O O O O Si O O O Si O O Si O Si O O Si O O O Si O Si O O O O O Si O Si O O O O Hf O Hf O Hf O O Hf O Hf Hf O O Hf O O O Hf O Hf O Hf O O O Hf O Hf O Hf Hf O Hf O O O O O O O O O O O O Hf O O O O Hf Hf O O Hf O O O Hf Hf Hf O Hf O O Hf O O O O O Ge O Ge O O O O Ge O Ge", "tags": "011011000100011110110110101111011001110111111100100100111010000011000100212111112222122221121212211111221112212111212121221212121222212221112211111111111111", "positions_angstrom": [[5.265, 9.789, 6.255], [7.522, 5.778, 9.309], [2.836, 3.59, 12.321], [4.364, 3.748, 6.66], [8.571, 5.247, 10.408], [3.77, 4.682, 11.596], [2.082, 4.79, 7.31], [4.171, 7.804, 8.268], [0.012, 1.104, 6.982], [3.923, 0.12, 12.446], [4.382, 6.175, 7.988], [0.307, 8.926, 5.99], [2.952, 1.602, 7.465], [7.546, 1.022, 12.255], [9.17, 8.541, 11.376], [8.39, 3.382, 13.012], [6.535, 6.693, 10.247], [5.263, 8.869, 7.632], [9.203, 2.721, 10.637], [9.745, 9.9, 12.0], [6.665, 4.502, 8.78], [3.607, 7.657, 11.247], [1.776, 2.92, 9.212], [0.81, 10.486, 6.094], [0.301, 0.08, 12.995], [8.231, 9.89, 6.227], [0.722, 9.014, 15.638], [6.525, 7.353, 11.744], [1.433, 0.664, 12.02], [1.923, 8.009, 16.076], [0.596, 0.721, 8.48], [5.818, 5.548, 13.811], [10.301, 5.763, 17.04], [3.448, 6.298, 5.619], [4.139, 8.991, 5.329], [4.994, 7.801, 12.08], [2.71, 10.39, 11.417], [6.599, 3.003, 10.946], [2.056, 1.378, 8.798], [1.943, 6.597, 13.809], [9.341, 8.36, 9.783], [10.076, 1.274, 13.747], [6.958, 6.406, 13.024], [6.143, 4.492, 14.961], [9.833, 4.234, 10.303], [7.902, 1.018, 15.116], [1.498, 8.148, 5.199], [10.365, 4.466, 8.787], [7.952, 2.514, 11.679], [6.758, 9.815, 5.568], [2.825, 8.132, 7.41], [5.751, 3.495, 9.663], [8.307, 6.558, 8.08], [2.994, 7.885, 5.802], [4.082, 8.104, 9.789], [2.856, 0.484, 9.903], [2.326, 3.411, 13.859], [8.932, 0.849, 6.619], [9.961, 7.373, 12.1], [9.318, 9.075, 5.301], [3.603, 5.219, 6.88], [0.397, 2.699, 6.871], [4.455, 2.186, 7.266], [5.073, 0.924, 6.429], [4.38, 4.154, 10.21], [0.401, 4.72, 11.366], [5.297, 2.321, 8.665], [10.45, 8.149, 7.409], [1.056, 3.74, 7.98], [3.058, 6.131, 11.304], [9.045, 8.014, 8.238], [8.076, 9.159, 7.66], [2.095, 5.75, 22.741], [9.549, 3.222, 15.707], [9.09, 5.75, 22.738], [0.33, 5.898, 12.962], [5.423, 1.704, 14.16], [3.609, 9.28, 17.985], [9.448, 5.714, 14.39], [7.348, 8.759, 18.767], [9.084, 2.94, 22.797], [2.089, 0.499, 22.747], [0.341, 1.791, 22.375], [0.345, 0.538, 20.792], [9.518, 3.307, 17.607], [9.097, 9.629, 21.278], [9.095, 0.501, 22.749], [0.341, 3.264, 20.989], [3.842, 7.04, 22.373], [0.727, 3.8, 13.743], [2.466, 7.398, 18.647], [5.592, 8.19, 22.8], [7.469, 5.639, 18.737], [5.588, 0.499, 22.734], [5.986, 8.244, 15.7], [7.35, 0.532, 20.791], [2.093, 4.377, 21.27], [8.661, 7.236, 18.634], [2.069, 4.898, 19.07], [2.529, 1.925, 14.445], [5.678, 3.849, 16.773], [4.438, 7.655, 16.942], [9.088, 4.375, 21.272], [7.328, 5.786, 20.791], [0.754, 6.265, 18.803], [3.887, 0.545, 14.383], [9.238, 4.596, 19.206], [5.585, 4.38, 21.274], [2.095, 2.942, 22.798], [0.564, 10.196, 16.72], [2.092, 8.192, 22.799], [4.05, 5.122, 16.969], [2.027, 9.989, 19.034], [5.354, 9.533, 19.05], [7.347, 8.51, 20.988], [8.586, 1.495, 17.795], [5.588, 5.748, 22.752], [9.092, 9.742, 19.172], [3.83, 0.53, 20.786], [9.79, 8.242, 15.608], [5.593, 9.621, 21.27], [5.585, 2.94, 22.798], [3.996, 10.107, 16.203], [3.843, 8.506, 20.981], [2.992, 4.456, 14.865], [3.837, 1.79, 22.367], [4.119, 6.115, 18.678], [3.839, 3.254, 20.973], [7.03, 9.661, 16.944], [7.342, 7.039, 22.375], [0.345, 8.51, 20.978], [0.347, 5.787, 20.786], [7.335, 3.26, 20.979], [0.237, 0.373, 18.553], [0.345, 7.044, 22.369], [2.094, 9.628, 21.272], [3.847, 5.783, 20.79], [3.07, 6.401, 15.401], [5.86, 1.895, 17.001], [1.01, 9.636, 14.138], [7.338, 1.793, 22.369], [9.097, 8.19, 22.801], [4.981, 4.9, 12.625], [5.573, 4.547, 18.988], [6.028, 7.081, 18.799], [7.549, 4.27, 17.261], [6.802, 0.689, 13.792], [7.576, 8.564, 11.729], [9.229, 6.609, 15.835], [2.456, 8.76, 11.533], [0.535, 2.272, 18.26], [6.066, 9.61, 14.227], [7.474, 6.968, 16.121], [7.303, 0.945, 16.76], [4.928, 6.763, 14.589], [9.72, 2.921, 14.06]]}, "structure_after_r2SCAN": {"cell_angstrom": [10.5, 10.5, 28.0], "elements": "Si Si O O O Si O Si Si O O Si O O Si O O O O O O Si O O Si Si Si Si O O O Si O O O O Si O Si O O O O O Si O O O Si O O Si O Si O O Si O O O Si O Si O O O O O Si O Si O O O O Hf O Hf O Hf O O Hf O Hf Hf O O Hf O O O Hf O Hf O Hf O O O Hf O Hf O Hf Hf O Hf O O O O O O O O O O O O Hf O O O O Hf Hf O O Hf O O O Hf Hf Hf O Hf O O Hf O O O O O Ge O Ge O O O O Ge O Ge", "tags": "011011000100011110110110101111011001110111111100100100111010000011000100212111112222122221121212211111221112212111212121221212121222212221112211111111111111", "positions_angstrom": [[5.265, 9.789, 6.255], [7.523, 5.781, 9.314], [2.836, 3.758, 12.424], [4.364, 3.748, 6.66], [8.573, 5.246, 10.406], [3.82, 4.783, 11.669], [2.082, 4.79, 7.31], [4.171, 7.804, 8.268], [0.012, 1.104, 6.982], [3.94, 0.225, 12.48], [4.382, 6.175, 7.988], [0.307, 8.926, 5.99], [2.952, 1.602, 7.465], [7.596, 1.074, 12.303], [9.216, 8.623, 11.369], [8.4, 3.467, 12.996], [6.566, 6.726, 10.259], [5.263, 8.869, 7.632], [9.244, 2.736, 10.656], [9.802, 9.933, 12.102], [6.665, 4.502, 8.78], [3.634, 7.737, 11.25], [1.781, 2.922, 9.208], [0.81, 10.486, 6.094], [0.352, 0.184, 13.059], [8.231, 9.89, 6.227], [0.751, 9.199, 15.721], [6.564, 7.435, 11.737], [1.458, 0.751, 12.046], [1.767, 7.98, 16.111], [0.596, 0.721, 8.48], [5.84, 5.763, 13.902], [10.293, 6.045, 17.051], [3.448, 6.298, 5.619], [4.139, 8.991, 5.329], [5.035, 7.894, 12.058], [2.735, 10.467, 11.451], [6.631, 2.989, 10.934], [2.056, 1.378, 8.798], [2.064, 6.729, 13.704], [9.351, 8.44, 9.77], [10.138, 1.386, 13.824], [6.992, 6.524, 13.045], [6.166, 4.74, 15.088], [9.85, 4.251, 10.31], [7.915, 1.319, 15.105], [1.498, 8.148, 5.199], [10.365, 4.466, 8.787], [7.985, 2.553, 11.685], [6.758, 9.815, 5.568], [2.825, 8.132, 7.41], [5.759, 3.492, 9.674], [8.307, 6.558, 8.08], [2.994, 7.885, 5.802], [4.065, 8.16, 9.775], [2.862, 0.518, 9.921], [2.296, 3.576, 13.949], [8.932, 0.849, 6.619], [10.023, 7.422, 12.015], [9.318, 9.075, 5.301], [3.603, 5.219, 6.88], [0.397, 2.699, 6.871], [4.455, 2.186, 7.266], [5.073, 0.924, 6.429], [4.438, 4.167, 10.319], [0.412, 4.765, 11.363], [5.297, 2.321, 8.665], [10.45, 8.149, 7.409], [1.056, 3.74, 7.98], [3.109, 6.202, 11.276], [9.045, 8.014, 8.238], [8.076, 9.159, 7.66], [2.236, 6.399, 22.765], [9.446, 3.523, 15.687], [9.232, 6.399, 22.762], [0.411, 5.998, 12.921], [5.422, 1.892, 14.121], [3.767, 9.813, 18.145], [9.544, 6.008, 14.367], [7.53, 9.26, 18.827], [9.225, 3.59, 22.821], [2.231, 1.149, 22.771], [0.483, 2.441, 22.399], [0.487, 1.187, 20.816], [9.605, 3.789, 17.584], [9.238, 10.278, 21.302], [9.237, 1.15, 22.773], [0.482, 3.914, 21.013], [3.984, 7.689, 22.398], [0.697, 3.931, 13.796], [2.522, 8.007, 18.749], [5.733, 8.839, 22.825], [7.629, 6.166, 18.72], [5.729, 1.149, 22.758], [6.062, 8.485, 15.872], [7.492, 1.182, 20.815], [2.235, 5.027, 21.294], [8.913, 7.735, 18.704], [2.186, 5.515, 19.071], [2.521, 2.085, 14.49], [5.742, 4.223, 16.947], [4.448, 8.104, 17.053], [9.229, 5.024, 21.296], [7.47, 6.435, 20.815], [0.799, 6.838, 18.782], [3.896, 0.736, 14.406], [9.374, 5.102, 19.23], [5.727, 5.029, 21.298], [2.236, 3.591, 22.822], [0.709, 10.349, 16.848], [2.234, 8.841, 22.823], [4.11, 5.525, 17.015], [2.201, 10.623, 19.106], [5.557, 10.102, 19.116], [7.488, 9.16, 21.013], [8.692, 1.921, 17.77], [5.729, 6.397, 22.776], [9.242, 10.294, 19.209], [3.972, 1.18, 20.81], [9.748, 8.572, 15.613], [5.734, 10.27, 21.294], [5.726, 3.589, 22.822], [3.961, 10.513, 16.309], [3.985, 9.156, 21.005], [2.91, 4.618, 15.004], [3.979, 2.44, 22.391], [4.143, 6.625, 18.663], [3.981, 3.903, 20.997], [7.13, 10.028, 16.962], [7.483, 7.688, 22.399], [0.487, 9.16, 21.003], [0.488, 6.436, 20.81], [7.476, 3.909, 21.003], [0.388, 0.861, 18.553], [0.487, 7.693, 22.393], [2.235, 10.277, 21.296], [3.988, 6.432, 20.814], [3.069, 6.574, 15.359], [5.943, 2.263, 17.053], [1.129, 9.812, 14.235], [7.479, 2.443, 22.394], [9.239, 8.839, 22.825], [4.958, 5.07, 12.767], [5.681, 5.142, 19.04], [6.229, 7.634, 18.69], [7.615, 4.639, 17.386], [6.8, 0.855, 13.835], [7.622, 8.641, 11.719], [9.299, 6.894, 15.803], [2.493, 8.838, 11.573], [0.645, 2.745, 18.17], [6.068, 9.794, 14.347], [7.563, 7.189, 16.231], [7.395, 1.331, 16.776], [4.999, 7.011, 14.692], [9.688, 3.02, 14.098]]}, "run_times": ["melt and quench of 2 cells with the learned potential PET-MAD, 64 runs (156 atoms): 2,518 to 5,607 s each on 4 vCPUs (AMD EPYC, Intel Xeon).", "r²SCAN relaxation, 128 runs (156 atoms): 89 to 1,239 s each on 16 vCPUs (AMD EPYC, Intel Xeon).", "HSE06 single point, 3 runs (156 atoms): 444 to 1,556 s each on 16 vCPUs (AMD EPYC, Intel Xeon)."]}